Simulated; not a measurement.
{"what": "The least recoil energy that knocks Cl off a surface, as in sputtering and in the ion step of plasma atomic layer etching", "surface": "aminated monoclinic HfO₂(001), with 3.8 bridging NH₂ and 3.8 bridging OH per nm², then modified (added HCl: 2 in the cell, or 1.9 per nm²)", "kick": "It's given to the Cl atom, along the outward normal.", "series": "Other records change the material, its ending, the modifier, its coverage, the kicked atoms or the angle.", "method": "Born–Oppenheimer molecular dynamics in plane-wave PAW DFT, with r²SCAN in VASP, a cutoff of 400 eV and no dipole correction. It has Γ alone, Gaussian smearing of 0.08 eV, whose free energy it follows, and the PAW files Cl, H, Hf_pv, N and O.", "search": "The kicked atoms are given one common velocity, and the rest start still, at 0 K. Velocity Verlet moves them on VASP's forces, with no thermostat and a time step that keeps each move under about 0.1 Å. As bonds stretch, the electrons are solved again from spin-polarised starts, and a lower state is taken. A trial near the threshold then goes back to about where that state became the lower. The energy that it still gains is added to the outward motion of the kicked atoms and their ligands. A trial ends once the leading atom has turned back, or has come clear, with whatever it carries, by 2.5 Å more than the covalent radii's sum and at least 4 Å, or by 0.8 Å less once it's over the whole slab and pulled by under 0.2 eV/Å. One that does neither in 1.6 ps or 700 steps, or that nears the slab's next image, counts as not leaving. One that is clear counts as leaving if it has energy to spare. That is its kinetic energy along the normal, less the binding that remains and the numerical drift of the total energy, of which a hot molecule, or one with atoms that weren't kicked, is charged only its rise's share. The binding comes from the slab and the fragment calculated apart, each neutral and as it stands. Kicks are tried until one that takes it off and one that doesn't lie within 6%. That assumes that a stronger kick never does less, which can fail where the atom runs into others or can take them with it. Where that seemed likely, a weaker kick was tried too.", "limits": "This is one site and one direction, and counts only the first flight. What leaves is taken to be neutral, and the electrons stay in their lowest state that was found. Their total spin is free to change, which a real flight may be too quick for, and would then cost more. There are no vibrations, which would spread the threshold, and no spin–orbit coupling, which would lower it for a heavy open-shell atom. It isn't the ion energy at which sputtering begins, since an ion passes on only part of its energy, and that has to be turned outwards.", "check_against_measurements": "Three thresholds in r²SCAN were checked against electron-beam damage. A threshold's largest part is the energy to free an atom, which was checked by 24 elements' cohesive energies, without zero-point or spin–orbit terms. In r²SCAN those are a mean of 0.36 eV (6%) off, and the differences between elements 0.51 eV (25%), of which 94% have the right sign. The three thresholds meet the marks that were set beforehand, and those differences miss theirs, of 20%. Neither check has a surface of this sort, so it's unchecked.", "slab": "Hf₃₂Cl₂H₂₆N₈O₆₄, over 106 Å². The slab was cut from the bulk crystal, with 4 trilayers, of which the lowest is held. NH₃ was split on it, at places that were sought with the learned potential PET-MAD and ranked in r²SCAN+rVV10. Its back has the same ending, which is held too. The modified layer is the lowest, in r²SCAN+rVV10 in our DFT code, of those that learned potentials proposed after 6,101 trial structures. A plasma leaves a layer that is less ordered, and often thicker. A search found a rearranged form of the unmodified surface that r²SCAN+rVV10 puts 0.52 eV a cell lower, which wasn't used. Its lattice is r²SCAN+rVV10's, from our DFT code. Its free atoms were relaxed in r²SCAN in VASP, to a largest force of 0.04 eV/Å.", "threshold_in_r²SCAN": {"eV": 6.97, "between_eV": [6.611, 6.975], "found": "where the spare energy vanishes, by interpolation", "the_Cl_leaves_just_above_it_as": "Cl", "ratio_to_the_frozen_removal_energy": 1.26}, "doubts": ["Some of these results are doubtful; see the notes after them."], "the_kicked_atoms": {"about": "In r²SCAN, before the kick. Bonds are judged by distance, up to 1.25 times the covalent radii's sum, but none is counted between a compound's cations, and only one for an H on a non-metal. Bader's charges scatter by about 0.1 e between like atoms.", "kicked_mass_Da": 35.5, "depth_of_the_Cl_under_the_highest_atom_Å": 0.96, "bonds_to_the_rest_Å": {"Cl–Hf": [2.62, 2.77]}, "Bader_charges_e": {"the_kicked_Cl": -0.72, "mean_of_the_atoms_that_hold_it": {"Hf": 2.6}}, "the_slab's_gap_on_these_k_points_eV": 4.37}, "frozen_removal_energy": {"about": "The energy to take the kicked atoms far away with every atom frozen, theirs and the slab's, as single points on the r²SCAN structure. The slab and the free atoms are each neutral, and each the lowest that a few starting spins led to. The other methods start from r²SCAN's electronic states, and only rVV10 has long-range dispersion. Nothing relaxes, so it's more than a desorption energy.", "eV": {"r²SCAN": 5.52, "r²SCAN+rVV10": 5.68, "PBEsol": 5.66, "RPBE": 4.88, "HSE06": 5.39}, "the_methods": "agree that it costs energy", "spread_eV": 0.8, "spread_%_of_r²SCAN's": 14.5, "moments_in_r²SCAN_μB": {"free Cl": 1, "the slab that is left": 1.0}}, "trials_in_r²SCAN": [{"kick_eV": 6.611, "outcome": "Cl comes clear, but would fall back", "after_fs": 109, "steps_calculated": 73, "highest_rise_Å": 5.15, "kinetic_energy_along_the_normal_eV": 2.44, "binding_that_remains_eV": 2.7, "spare_eV": -0.39, "drift_of_the_total_energy_%_of_the_kick": 1.9}, {"kick_eV": 6.975, "outcome": "Cl leaves", "after_fs": 103, "steps_calculated": 69, "highest_rise_Å": 5.1, "kinetic_energy_along_the_normal_eV": 2.85, "binding_that_remains_eV": 2.72, "spare_eV": 0.01, "drift_of_the_total_energy_%_of_the_kick": 1.7}, {"kick_eV": 7.359, "outcome": "Cl leaves", "after_fs": 97, "steps_calculated": 65, "highest_rise_Å": 5.02, "kinetic_energy_along_the_normal_eV": 3.3, "binding_that_remains_eV": 2.76, "spare_eV": 0.42, "drift_of_the_total_energy_%_of_the_kick": 1.5}, {"kick_eV": 8.031, "outcome": "Cl leaves", "after_fs": 87, "steps_calculated": 59, "highest_rise_Å": 4.85, "kinetic_energy_along_the_normal_eV": 4.08, "binding_that_remains_eV": 2.84, "spare_eV": 1.13, "drift_of_the_total_energy_%_of_the_kick": 1.3}], "the_slowest_flight_that_left": {"about": "In r²SCAN, after the kick of 6.975 eV. The rise, the kinetic energy and the pull are along the normal, for the centre of mass of the kicked atoms with any ligands that hung on them, less any that have broken away. Their moment is that within the PAW spheres, which hold only part of it.", "columns": ["fs", "rise_Å", "kinetic_energy_eV", "the_cell's_potential_energy_eV", "pull_back_eV_per_Å", "moment_μB"], "rows": [[8.68, 0.53, 6.56, 0.41, 1.16, 0.0], [17.68, 1.05, 5.95, 0.96, 1.08, 0.0], [26.68, 1.55, 5.45, 1.39, 0.92, 0.0], [35.68, 2.03, 5.03, 1.71, 0.84, 0.0], [46.18, 2.57, 4.59, 2.03, 0.78, 0.0], [55.18, 3.01, 4.25, 2.32, 0.74, 0.0], [65.68, 3.51, 3.89, 2.62, 0.74, 0.0], [77.68, 4.05, 3.51, 2.97, 0.68, 0.0], [89.68, 4.56, 3.17, 3.31, 0.63, 0.0], [101.68, 5.04, 2.89, 3.62, 0.56, 0.0]], "hardest_pull_eV_per_Å": 1.2, "at_a_rise_of_Å": 0.62, "as_Cl_comes_clear": {"angle_from_the_normal_deg": 8, "kinetic_energy_of_its_sideways_motion_eV": 0.06, "kinetic_energy_of_the_slab_eV": 0.53, "largest_move_of_an_atom_of_the_slab_Å": 1.81}}, "least_energy_of_a_particle_that_could_give_the_kick": {"about": "By the kinematics of one elastic head-on collision, from the r²SCAN threshold. They hold only for one direct hit from behind the atom, as by an electron that has crossed a thin foil, and aren't thresholds for a plasma's ions.", "an_ion_eV": {"He": 19.1, "Ne": 7.53, "Ar": 6.99, "Kr": 8.34, "Xe": 10.4}, "an_electron_keV": 102.0}, "tests_of_the_method": {"The frozen removal energy in r²SCAN on a shifted 2×2 mesh": {"eV": 5.55, "difference_eV": 0.03, "difference_%": 0.5}}, "structure": {"about": "In Å, with atoms counted from 0.", "cell": [[10.179, 0.0, 0.0], [0.0, 10.368, 0.0], [0.0, 0.0, 27.1]], "symbols": ["H", "H", "H", "H", "H", "H", "H", "H", "N", "N", "N", "N", "O", "O", "O", "O", "H", "H", "H", "H", "O", "O", "O", "O", "Hf", "Hf", "Hf", "Hf", "Hf", "Hf", "Hf", "Hf", "O", "O", "O", "O", "O", "O", "O", "O", "O", "O", "Hf", "Hf", "O", "O", "O", "O", "Hf", "Hf", "O", "O", "O", "O", "Hf", "Hf", "O", "O", "N", "H", "H", "O", "O", "Hf", "Hf", "O", "O", "O", "O", "Hf", "Hf", "O", "O", "O", "O", "Hf", "Hf", "O", "O", "N", "H", "H", "O", "O", "Hf", "Hf", "O", "O", "O", "O", "Hf", "Hf", "O", "O", "O", "O", "Hf", "Hf", "O", "O", "N", "O", "O", "Hf", "Hf", "O", "O", "O", "O", "Hf", "Hf", "O", "O", "O", "O", "Hf", "Hf", "O", "O", "N", "H", "H", "H", "H", "H", "H", "Cl", "H", "Cl", "H", "H", "H"], "positions": [[9.374, 1.047, 2.0], [4.287, 6.232, 2.0], [9.374, 6.232, 2.001], [4.284, 1.05, 2.001], [3.101, 7.232, 2.486], [8.188, 2.046, 2.488], [8.187, 7.23, 2.488], [3.098, 2.048, 2.49], [3.769, 6.544, 2.813], [8.857, 1.359, 2.814], [8.856, 6.543, 2.814], [3.767, 1.36, 2.815], [9.518, 9.146, 3.258], [4.428, 9.146, 3.258], [4.429, 3.962, 3.258], [9.518, 3.962, 3.258], [0.519, 5.203, 3.366], [5.608, 0.019, 3.366], [0.518, 0.019, 3.366], [5.607, 5.203, 3.37], [1.146, 5.924, 3.638], [1.145, 0.739, 3.639], [6.234, 0.739, 3.64], [6.234, 5.924, 3.642], [2.993, 4.974, 4.156], [8.082, 4.974, 4.157], [8.082, 10.158, 4.157], [2.992, 10.158, 4.157], [10.161, 2.412, 4.382], [5.071, 7.597, 4.382], [5.071, 2.412, 4.382], [10.16, 7.596, 4.382], [1.775, 3.385, 4.637], [1.775, 8.568, 4.637], [6.864, 8.569, 4.637], [6.864, 3.384, 4.637], [3.574, 6.424, 5.47], [8.664, 1.239, 5.47], [8.663, 6.423, 5.471], [3.574, 1.24, 5.471], [4.03, 9.081, 5.783], [5.876, 1.687, 6.307], [7.536, 2.789, 6.656], [4.712, 5.411, 7.107], [6.407, 4.298, 7.378], [3.148, 6.536, 8.037], [8.698, 9.055, 8.384], [0.365, 0.886, 8.953], [2.049, 4.945, 9.26], [4.297, 2.383, 9.703], [6.004, 3.483, 10.037], [2.759, 6.403, 10.59], [8.31, 9.079, 11.082], [5.055, 6.893, 11.6], [6.669, 2.869, 11.966], [9.127, 0.146, 12.376], [5.538, 4.367, 12.649], [2.655, 6.843, 13.179], [9.951, 11.46, 14.354], [9.52, 12.375, 14.524], [6.655, 5.648, 13.081], [-1.064, 14.264, 5.787], [0.786, 6.875, 6.306], [2.458, 7.96, 6.649], [-0.382, 10.598, 7.099], [1.333, 9.493, 7.344], [-1.947, 11.72, 8.029], [3.63, 14.235, 8.372], [-4.71, 6.09, 8.965], [-3.016, 10.165, 9.311], [-0.849, 7.539, 9.692], [0.891, 8.629, 9.947], [-2.331, 11.61, 10.598], [3.19, 14.275, 11.018], [-0.025, 11.995, 11.568], [1.611, 7.937, 11.84], [3.834, 5.448, 12.255], [0.634, 9.423, 12.665], [-2.838, 11.552, 13.099], [3.302, 14.652, 14.222], [3.262, 13.629, 14.076], [4.048, 14.835, 14.892], [4.031, 14.266, 5.783], [5.876, 6.872, 6.308], [7.536, 7.974, 6.656], [4.712, 10.596, 7.108], [6.407, 9.482, 7.378], [3.148, 11.72, 8.037], [8.698, 14.239, 8.385], [0.365, 6.07, 8.954], [2.049, 10.129, 9.26], [4.297, 7.567, 9.703], [6.004, 8.667, 10.037], [2.759, 11.587, 10.59], [8.31, 14.264, 11.082], [5.055, 12.077, 11.6], [6.669, 8.053, 11.966], [9.128, 5.329, 12.377], [5.538, 9.551, 12.649], [2.655, 12.027, 13.179], [9.951, 16.645, 14.354], [-1.064, 9.08, 5.787], [0.787, 1.691, 6.306], [2.458, 2.776, 6.649], [-0.382, 5.413, 7.099], [1.333, 4.308, 7.344], [-1.947, 6.536, 8.03], [3.63, 9.051, 8.373], [-4.709, 0.906, 8.965], [-3.016, 4.981, 9.311], [-0.849, 2.355, 9.692], [0.891, 3.445, 9.947], [-2.332, 6.426, 10.598], [3.19, 9.091, 11.017], [-0.025, 6.811, 11.568], [1.611, 2.753, 11.84], [3.835, 0.264, 12.255], [0.634, 4.238, 12.666], [-2.838, 6.368, 13.099], [3.304, 9.467, 14.222], [2.417, 9.764, 14.624], [3.261, 8.444, 14.075], [2.413, 14.947, 14.62], [10.966, 11.571, 14.272], [10.966, 16.757, 14.272], [9.519, 17.56, 14.524], [8.086, 8.923, 14.181], [4.052, 9.648, 14.89], [8.087, 3.739, 14.182], [-3.524, 10.832, 13.081], [9.739, 10.857, 15.144], [9.739, 16.042, 15.144]], "held_atoms": [0, 1, 2, 3, 4, 5, 6, 7, 8, 9, 10, 11, 12, 13, 14, 15, 16, 17, 18, 19, 20, 21, 22, 23, 24, 25, 26, 27, 28, 29, 30, 31, 32, 33, 34, 35, 36, 37, 38, 39], "kicked_atoms": [126], "direction_of_the_kick": [0, 0, 1], "moves_of_over_0.2_Å_by_the_end_of_the_trial_at_6.975_eV": {"N 58": [-0.53, -0.57, 0.47], "H 59": [-0.56, -0.61, 0.55], "H 60": [0.75, 1.19, 1.13], "N 100": [-0.1, 0.0, 0.2], "O 118": [0.21, 0.45, 0.16], "H 123": [-0.56, -0.6, 0.82], "H 124": [-0.11, 0.1, 0.23], "H 125": [-0.1, -0.06, 0.39], "Cl 126": [0.29, 0.17, 5.1], "H 130": [-0.71, -0.67, 0.32]}}, "notes_on_the_results": {"doubts": ["At 6.975 eV, Cl came clear with no moment, though it has an odd number of electrons when neutral. So it's probably an ion there, and the binding that remains, 2.72 eV (39% of the kick), includes the cost of making it neutral. As an ion, it may leave after a weaker kick."]}, "run_times": ["r²SCAN relaxation in VASP (132 atoms): 602 s on 32 vCPUs (Intel Xeon).", "single point in VASP (r²SCAN), 8 runs (131 to 132 atoms): 91 to 886 s each on 32 vCPUs (AMD EPYC, Intel Xeon).", "single points of a free atom or molecule in VASP, in several spin states (r²SCAN) (1 atoms): 31 s on 16 vCPUs (AMD EPYC).", "a leg of a r²SCAN trajectory in VASP, 7 runs (132 atoms): 309 to 4,695 s each on 32 vCPUs (AMD EPYC, Intel Xeon).", "single points in VASP (r²SCAN, r²SCAN+rVV10, PBEsol, RPBE), 2 runs (131 to 132 atoms): 208 to 437 s each on 32 vCPUs (AMD EPYC).", "single points of a free atom or molecule in VASP, in several spin states (r²SCAN, r²SCAN+rVV10, PBEsol, RPBE) (1 atoms): 41 s on 16 vCPUs (AMD EPYC).", "r²SCAN single point in VASP, with Bader's charges by critic2 (132 atoms): 155 s on 32 vCPUs (AMD EPYC).", "single points in VASP (r²SCAN, HSE06), 2 runs (131 to 132 atoms): 737 to 1,275 s each on 32 vCPUs (AMD EPYC).", "single points of a free atom or molecule in VASP, in several spin states (r²SCAN, HSE06) (1 atoms): 42 s on 16 vCPUs (Intel Xeon)."]}